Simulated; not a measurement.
{"material": "amorphous MgO on InGaAs₂", "family": "amorphous insulators on silicon, germanium and other cubic channels", "design": {"channel": "InGaAs2", "host": "Mg", "guest": null, "share": 0.5, "nitrogen": 0}, "what": "band alignment of amorphous MgO and InGaAs₂(001), as the mean of 10 stacks", "method": "A stack is periodic, with two abrupt interfaces on InGaAs₂(001), and has no native oxide, interlayer, hydrogen or fixed charge. Both of the channel's faces end in Ga and In. The insulator has just enough extra anions to take the electrons of the faces' cut bonds. The channel is an unstrained, ordered cell of eight atoms, and not a random alloy. The insulator was melted and quenched between the faces by the learned potential PET-MAD, with every mass set to 25 u, under restraints that keep the channel whole, its back bonds free of anions, the anions apart and the film unpolarised. Then r²SCAN relaxed it for up to about eight steps at one k-point, with the channel's inner planes held, and lined up the two sides by the potentials at their atoms. The insulator's edges are medians over 6 cells of the glass alone, which PET-MAD quenched and r²SCAN relaxed. They are from PBE0 with 1/ε∞ of exact exchange, in one snapshot of PET-MAD's zero-point and 300 K vibrations. The channel's edges are HSE06's at r²SCAN's lattice, with the valence edge raised as spin–orbit coupling raises r²SCAN's. The code is our DFT code, but for the channel's lattice and spin–orbit shift and the glass's ε∞, which are VASP's. The optical permittivity is from r²SCAN in VASP.", "check_against_measurements": {"summary": "This method failed its check, against internal photoemission from one group on 12 channels and photoemission from seven groups on silicon. Between channels, a change in the insulator's conduction edge over the channel's valence edge was 0.68 eV off (root mean square), where 0.5 was allowed and predicting no change gives 0.70. A change of insulator was 0.69 eV off for electrons, against 0.64, and 0.87 for holes, against 0.92. Without silica, both were about twice as far off as predicting no change. Against internal photoemission, the conduction edges of insulators other than silica lay 0.5 eV too low on silicon, on average, and 0.5 eV too high on germanium. Barriers for holes were 0.7 eV too high on average, and Al₂O₃'s and HfO₂'s on silicon 0.9 to 2.3 eV too high. Nine of the alloy channels weren't compared, SiGe among them. The channel's gap, which the barrier for electrons subtracts, is unchecked, as are the density, the permittivity and the bonds.", "properties": {}}, "caveats": ["The potential feels no long-range field, and it sets where the ions near the interface end up, and so the interface's dipole. Melting eight pairs again in r²SCAN moved their mean barriers by up to 0.7 eV, and the standard errors leave that out.", "A stack has a gap if r²SCAN gives it over 0.3 eV at its one k-point. The others are averaged in, and the mean is unsound if they are the majority.", "By our own rule, a cell is partly crystallised if its cations' strongest Bragg peak is over half a perfect crystal's. Glassy ones have 0.15 to 0.4 of it, and some lie between.", "The hybrid's gaps of these glasses can miss those of real films by about 2 eV either way. Silica's is 9.9 eV against a measured 8.9 (Afanas'ev and Stesmans, 2000)."], "percent_of_stacks_with_a_gap": 100.0, "channel_gap_ev": 0.52, "values": {"electron_barrier_ev": 2.218, "hole_barrier_ev": 2.922, "insulator_gap_ev": 5.66, "density_g_cm3": 2.906, "optical_permittivity": 2.899}, "standard_errors_of_sampling": {"electron_barrier_ev": 0.103, "hole_barrier_ev": 0.095, "insulator_gap_ev": 0.04, "density_g_cm3": 0.02, "optical_permittivity": 0.012}, "standard_deviation_between_stacks_ev": 0.276, "with_the_glass_edges_from": {"r2scan": {"electron_barrier_ev": 1.619, "hole_barrier_ev": 1.236}, "hse06": {"electron_barrier_ev": 1.746, "hole_barrier_ev": 2.048}, "dielectric_dependent_pbe0_at_rest": {"electron_barrier_ev": 2.337, "hole_barrier_ev": 3.089}}, "partly_crystallised_but_counted_with_the_rest": {"stacks": "0 of 10", "cells_of_the_glass": "0 of 6"}, "definitions": "The barrier for holes is the channel's valence edge less the insulator's, and that for electrons is the insulator's conduction edge less the channel's. By our own rule, the glass's valence edge passes over one filled level for every 20 anions, which in oxides usually puts it 0.2 to 0.7 eV under the highest, and with nitrogen can put it further. Its conduction edge passes over up to as many empty levels that are spread over fewer than ten atoms.", "run_times": ["r²SCAN and HSE06 on the channel's crystal in our DFT code (8 atoms): 279 s on 16 vCPUs (AMD EPYC).", "melt, quench and vibrations of the glass with PET-MAD, 6 runs (132 atoms): 2,167 to 2,276 s each on 4 vCPUs (AMD EPYC).", "r²SCAN relaxation of the glass in our DFT code, 6 runs (132 atoms): 111 to 925 s each on 16 vCPUs (AMD EPYC, Intel Xeon).", "levels of the glass in our DFT code, once with HSE06 and twice with dielectric-dependent PBE0, 6 runs (132 atoms): 323 to 548 s each on 16 vCPUs (AMD EPYC).", "melt and quench of the insulator on the channel with PET-MAD, 10 runs (282 atoms): 1,409 to 3,086 s each on 16 vCPUs (AMD EPYC).", "r²SCAN relaxation of the stack in our DFT code, 10 runs (282 atoms): 256 to 547 s each on 16 vCPUs (AMD EPYC, Intel Xeon)."]}